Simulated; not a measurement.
{"property": "the formation energy and dipole of a step, from a vicinal face", "crystal": "fcc Pb", "terrace": "(111)", "step": "the B step (close-packed, with a triangular microfacet)", "vicinal_face": "(332)", "PBEsol_sizes_ang": {"terraces' width": 16.1, "step's period": 3.49, "step's height": 2.85}, "series": ["The B step (close-packed, with a triangular microfacet) on Pb(111), by the terraces' width", "The B step (close-packed, with a triangular microfacet) between (111) terraces, on the (332) faces of fcc crystals, by the crystal"], "method": "Plane-wave PAW DFT in VASP 6.6.1, in r²SCAN+rVV10, PBEsol, RPBE and LDA, with the dataset Pb_d (made for PBE), a cutoff of 400 eV and 0.3 eV of first-order Methfessel–Paxton smearing, from which the energies are extrapolated to none. In rVV10, b is 11.95. PBEsol relaxed the atoms, keeping their symmetry, until no force passed 0.010 eV/Å, with rough real-space projectors and 48 k-points in the whole zone. Each method's energy is a single point on that structure, stretched to the method's own bulk lattice, on 68 k-points in PBEsol and as dense a mesh in the others. Each slab's energy includes a small correction for the truncation of its Ewald sum. The runs have no spin. There is no spin–orbit, zero-point or thermal term. No reconstruction was tried, though some real faces and edges have one.", "definitions": "A vicinal face is a regular staircase of terraces and steps, each one layer high. The step's energy is the face's energy less that of its terraces, for each period or length of step, so it includes the steps' interaction at this spacing. The terraces' part is read from a straight line through the energies of relaxed flat slabs of 3 to 9 layers, whose single points have 1024 k-points, at as many Pb atoms for the area projected on the terrace. That fit, and the mean that gives the terrace's work function, weight the thicker slabs more. The dipole is the fall in the work function from the flat terrace's, times the face's area for each period of step and the vacuum's permittivity, and is positive with its positive end outward. Each slab was cut from the bulk crystal with a centre of inversion, so that its two faces are alike, and no atom is held. Lengths are in Å, and atoms are listed from the outermost in. Neighbours are those within 4.18 Å as cut. An atom's move and the mean change in its distances to them are from the slab as cut.", "known_errors": "This method missed our check against 13 measured step energies, some of which are free energies at high temperature. r²SCAN+rVV10's median error was 17% (PBEsol 11%, LDA 14%, RPBE 41%), within our mark of 20%, but only 61% of clearly different pairs came in the right order, where we asked for 80%. Its eight values on Cu, Ag, Pt and Pb were all within 20%, and two on TiN(100) within 31%. On Nb(110) it was five times the measured value, whose surface probably held oxygen. Its dipoles were 28% under the measured one on Cu(111), and 76% under on Pt(111). In PBEsol tests, steps' energies on Cu(111), Cu(100), Ru(0001), Mo(110) and Ir(111) stayed within ±1.5% in slabs 16 to 24 Å thick. Al's were up to 17% higher at 18 Å than at 24 Å with a denser k-mesh and wider smearing, and their dipoles were up to 3.5 times as large, or of the other sign. From 24 to 36 Å, four of Al's then stayed within ±3%, though their dipoles still moved by 10 to 28%. One on Ir(110) varied by ±9% from 18 to 30 Å, one on Pb(100) by ±10% from 18 to 24 Å, and one on Pb(111) by ±13% from 18 to 36 Å. On wide terraces of Cu and Ag, a k-mesh 1.7 times as dense each way moved them by 1 to 3%. Relaxing in each method moved those on Cu, Ru, Mo and TiN(100) by at most 0.5%. None of 13 steps found a lower structure when shaken in a cell twice as long.", "step_energy_meV_per_period": {"r²SCAN+rVV10": 111, "PBEsol": 103, "RPBE": 56, "LDA": 121}, "step_energy_meV_per_ang": {"r²SCAN+rVV10": 31.8, "PBEsol": 29.7, "RPBE": 15.5, "LDA": 35.1}, "agreement": "The methods agree on its sign, and their range is 67% of their mean.", "changes_in_PBEsol's_energy_per_period_in_numerical_checks": {"a slab about 13 Å thick in place of 18": "-50 meV (49%)", "a k-mesh about 1.25 times as coarse each way": "+13 meV (12%)", "the two flat slabs of the nearest thicknesses in place of the line through all": "+15 meV (15%)"}, "vicinal_face's_surface_energy_J_per_m2": {"r²SCAN+rVV10": 0.49, "PBEsol": 0.411, "RPBE": 0.22, "LDA": 0.467}, "vicinal_face's_work_function_eV": {"r²SCAN+rVV10": 3.85, "PBEsol": 3.82, "RPBE": 3.59, "LDA": 4.04}, "step_dipole_debye_per_period": {"r²SCAN+rVV10": -0.004, "PBEsol": 0.005, "RPBE": 0.004, "LDA": 0.001}, "change_in_PBEsol's_dipole_on_the_thinner_slab": "+0.117 debye", "in_PBEsol": {"missing_neighbours_per_period_beyond_the_terraces'": 2.0, "estimate_from_the_terrace's_energy_and_square_roots_of_neighbour_counts_meV_per_period": 191, "fall_in_the_step's_energy_by_relaxation_meV_per_period": 69, "slab": {"face": "(332)", "atoms": {"Pb": 34}, "thickness_in_the_terrace's_layers": 6.4, "cell_ang": [[3.486, 0.0, 0.0], [0.0, 16.349, 0.0], [0.0, 0.0, 29.3]], "upper_face's_atoms_that_lack_neighbours": ["Pb at 0.87 -0.13 23.11; 7 neighbours; moved by +0.00 -0.13 -0.21; bonds -3.1%", "Pb at 2.61 13.37 22.77; 9 neighbours; moved by +0.00 -0.01 -0.03; bonds -1.4%", "Pb at 0.87 10.41 22.20; 9 neighbours; moved by +0.00 +0.01 -0.07; bonds -1.2%", "Pb at 2.61 7.45 21.68; 9 neighbours; moved by +0.00 +0.02 -0.06; bonds -1.2%", "Pb at 0.87 4.52 21.16; 9 neighbours; moved by +0.00 +0.06 -0.06; bonds -1.2%", "Pb at 2.61 1.55 20.77; 11 neighbours; moved by +0.00 +0.06 +0.07; bonds -0.3%"]}}, "terrace's_surface_energy_J_per_m2": {"r²SCAN+rVV10": 0.466, "PBEsol": 0.388, "RPBE": 0.208, "LDA": 0.439}, "terrace's_work_function_eV": {"r²SCAN+rVV10": 3.85, "PBEsol": 3.82, "RPBE": 3.59, "LDA": 4.05}, "bulk_lattices_ang": {"r²SCAN+rVV10": {"a": 4.96}, "PBEsol": {"a": 4.929}, "RPBE": {"a": 5.107}, "LDA": {"a": 4.885}}, "doubts": ["Some of these results are doubtful; see the notes after them."], "notes_on_the_results": {"doubts": ["A numerical check moves PBEsol's 103 meV by 50 meV, so the values may be off by about as much.", "The thinner slab moves PBEsol's dipole of 0.005 debye by 0.117, so the dipoles are only rough."]}, "run_times": ["r²SCAN+rVV10 fit of a bulk lattice, in VASP (1 atoms): 115 s on 16 vCPUs (Intel Xeon).", "PBEsol fit of a bulk lattice, in VASP (1 atoms): 33 s on 16 vCPUs (AMD EPYC).", "RPBE fit of a bulk lattice, in VASP (1 atoms): 45 s on 16 vCPUs (Intel Xeon).", "LDA fit of a bulk lattice, in VASP (1 atoms): 26 s on 16 vCPUs (Intel Xeon).", "PBEsol relaxation of a slab, in VASP (34 atoms): 1,895 s on 32 vCPUs (AMD EPYC).", "r²SCAN+rVV10 single point of a slab, in VASP (34 atoms): 2,575 s on 32 vCPUs (AMD EPYC).", "PBEsol relaxation of a slab, in VASP, 8 runs (3 to 24 atoms): 32 to 1,110 s each on 16 vCPUs (AMD EPYC, Intel Xeon).", "r²SCAN+rVV10 single point of a slab, in VASP, 7 runs (3 to 9 atoms): 202 to 792 s each on 16 vCPUs (AMD EPYC, Intel Xeon).", "PBEsol single point of a slab, in VASP, 2 runs (34 atoms): 1,105 to 1,473 s each on 32 vCPUs (AMD EPYC, Intel Xeon).", "PBEsol single point of a slab, in VASP, 8 runs (3 to 24 atoms): 62 to 1,653 s each on 16 vCPUs (AMD EPYC).", "RPBE single point of a slab, in VASP (34 atoms): 1,098 s on 32 vCPUs (AMD EPYC).", "RPBE single point of a slab, in VASP, 7 runs (3 to 9 atoms): 36 to 262 s each on 16 vCPUs (AMD EPYC, Intel Xeon).", "LDA single point of a slab, in VASP (34 atoms): 1,499 s on 32 vCPUs (AMD EPYC).", "LDA single point of a slab, in VASP, 7 runs (3 to 9 atoms): 36 to 341 s each on 16 vCPUs (AMD EPYC, Intel Xeon)."]}